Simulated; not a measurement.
{"formula": "TiVIr6", "space_group": "P4/mmm", "property": "orbital make-up of the electronic states", "method": {"name": "r²SCAN, with Löwdin's projections of the states", "program": "our DFT code", "known_error": "In our tests on 61 crystals, our DFT code and VASP agreed within 0.05 eV on a centre and 1 point on a share nine times in ten, but another choice of orbitals often changes a share by 10 to 60% of itself, and typically moves a centre by 0.1 eV, or by 0.3 for an early metal's d and 0.7 for a metal's p."}, "notes": ["Our DFT code projects the states on free atoms' orbitals, made orthogonal by Löwdin's method, and our own script averages over energy, so counts and shares are approximate.", "A shell's centre is the mean energy of the middle 80% of its filled states, over all its element's atoms, and its marks are the means around their 10% and 90% points. Its count includes its share of the bonds, so a formally empty shell has one too.", "Energies are from the Fermi level, and states are counted down to −12 eV, or −17 for Ti 3d and V 3d. A shell may have gaps between its marks, so its centre is a mean and needn't be a level. Weight in a distant band can pull a mark far out, and the centre too.", "Densities of states are of both spins, and are converged to about 5%, except beside narrow peaks and in dips. Those at the Fermi level are averaged over about 0.1 eV, so beside a steep edge they take in its tail.", "The rest of the states lies in shells that aren't named, such as most elements' outer s, or in no orbital, as between the atoms. Most metals' empty p shells aren't projected on, so their neighbours' counts and shares take in part of that weight.", "These states are calculated without spin–orbit coupling, which would split Ir 5d."], "values": {"filled_shells": {"Ti 3d": {"electrons_per_atom": 2.8, "centre_eV": -2.77, "lower_mark_eV": -6.0, "upper_mark_eV": -0.7}, "V 3d": {"electrons_per_atom": 3.8, "centre_eV": -2.59, "lower_mark_eV": -5.9, "upper_mark_eV": -0.6}, "Ir 5d": {"electrons_per_atom": 7.9, "centre_eV": -3.55, "lower_mark_eV": -6.1, "upper_mark_eV": -1.0}}, "states_at_the_fermi_level_per_eV_per_atom": 0.46, "mean_states_per_eV_per_atom_in_ranges_from_the_fermi_level": {"−1.5 to 0 eV": 1.0, "−0.3 to 0 eV": 0.6, "0 to 0.3 eV": 0.41, "0 to 1.5 eV": 0.82}, "shares_at_the_fermi_level_percent": {"Ir 5d": 73, "V 3d": 11, "Ti 3d": 6, "the rest": 10}, "states_at_the_fermi_level_per_eV_per_atom_of_its_element": {"Ti 3d": 0.21, "V 3d": 0.4, "Ir 5d": 0.45}}, "structure": {"cell": {"a": 5.418, "c": 3.828}, "sites": [["Ti", "1a", 0, 0, 0], ["V", "1c", 0.5, 0.5, 0], ["Ir", "2f", 0, 0.5, 0], ["Ir", "4k", 0.2537, 0.2537, 0.5]], "relaxed_in": "r²SCAN", "starting_structure": "a calculated one from the Alexandria database"}, "ground_state": {"method": "r²SCAN", "program": "our DFT code", "energy_above_hull_meV_per_atom": 0, "magnetic_order": "none"}, "notes_on_the_results": {"notes": ["Within 1.5 eV of the Fermi level the density of states, per eV and atom and averaged over about 0.1 eV, is highest (1.52) at the upper end of that range. Within 1.5 eV of the Fermi level it is lowest (0.31) at +0.35 eV."]}, "run_times": {"this_property": ["Our DFT code, r²SCAN single point with density of states (8 atoms, 441 k-points, 2,448-point k-mesh for the density of states): 50 s on 4 vCPUs (AMD EPYC)."]}}